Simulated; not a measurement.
{"title": "Diffusion of Mg through Zr, by vacancies", "series": ["Guests in Zr, on the host's site", "Mg in elemental metals, on the host's site"], "method": "Plane-wave PAW DFT in our DFT code, in a neutral periodic cell of the ideal crystal, of fixed size, at 0 K, with no zero-point energy or spin–orbit coupling. The learned potential PET-MAD-S 1.6 proposed starting structures, and gives none of the values. r²SCAN relaxed them with quicker settings: a 2×2×2 k-mesh, a smearing of 0.2 eV, coarser grids, larger cores for a host's late metals, and plane waves that fade out around 390 eV. r²SCAN's energies are single points at those structures, on a 5×5×4 mesh (interpolated from a coarser one) with that cutoff at 390 eV and a search for lower electronic and magnetic states, and are extrapolated from a smearing of 0.1 eV to none. PBEsol, RPBE and optB86b-vdW gave single points on the coarse mesh, with spin only where r²SCAN has moments and with those structures stretched to each one's own lattice, and take r²SCAN's correction for the mesh.", "search": "The potential found 8 forms and tried 32 paths between them. r²SCAN then made 9 relaxations, screened the saddles that could matter by single points, and made 9 climbing-image elastic bands, from bent starts. No saddle's vibrations were calculated. The search allows one vacancy, within 5.8 Å of the guest, and at most one host atom on a wrong site, so it leaves out clusters of vacancies. This is diffusion through the perfect lattice, while in a real film grain boundaries are often much faster.", "definitions": "The migration barrier is the highest saddle of the lowest path found on which the guest can travel without end, over the defect's lowest form. The pair has to travel as a whole, so the vacancy must also get round the guest, or leave it and come back. A binding energy is positive where the two attract. The activation energies are the highest saddle over the lone guest on its site, with and without the cost of making the vacancy, and hold at low temperature while few guests are paired. But where a vacancy costs less than the binding energy, most guests on these sites are paired in equilibrium, so the one with equilibrium vacancies counts from the pair, and equals the migration barrier. Clusters aren't allowed for. A guest that prefers another sort of site has to pay that difference too. A removed host atom joins the host. A relaxation volume is by how much the defect would swell the crystal at a fixed shape (which the bulk modulus also assumes), and directions are on the conventional cell's three axes.", "known_errors": "Against measurements, the main method's activation energies were 7% off on average (0.23 eV, and at worst 32% too low, for Pt in Pt) for self-diffusion in 9 metals, and 6% off on average (0.22 eV, and at worst 17% too high, for Al in Zr) for 14 solutes in Ni, W, Ti and Zr. Differences between guests in one host were off by 0.28 eV, which is 74% of their mean size, and 10 of the 11 over 0.3 eV had the right sign. That misses our mark for the differences. The barrier wasn't checked apart from the other terms. In tests, a final mesh 1.6 times as dense moved 9 barriers by 0.01 eV on average (0.4% of their size, and 0.03 eV at most), and 21 vacancies' formation energies by 0.03 eV on average (1.4% of their size, and 0.13 eV at most). Cells of twice the size moved 14 barriers by 0.09 eV on average (3.0% of their size, and 0.39 eV at most), and 12 vacancies' formation energies by 0.07 eV on average (2.3% of their size, and 0.29 eV at most). VASP in our DFT code's place moved 7 barriers by 0.01 eV on average (0.3% of their size, and 0.02 eV at most), and 4 vacancies' formation energies by 0.01 eV on average (0.3% of their size, and 0.02 eV at most). The search can miss a lower path or form. Of 53 routes that a test searched again, twice as hard and with other potentials, 4 ended with a saddle or a resting form over 0.1 eV lower, and 2 with one that much higher, by up to 23% of the barrier. Binding energies are less sure in proportion. The denser mesh moved 7 of them by 0.03 eV on average (9% of their size, and 0.06 eV at most), and the larger cells moved 10 by 0.04 eV (10%, and 0.14 eV at most).", "host": {"name": "Zr", "structure": "hexagonal close-packed", "space_group": "P6_3/mmc (194)", "r²SCAN lattice constants, Å": [3.245, 3.245, 5.155], "r²SCAN bulk modulus, GPa": 95, "supercell": "96 sites, at least 12.98 Å from their images"}, "values": {"migration barrier, eV": {"r²SCAN": 0.82, "PBEsol": 0.67, "RPBE": 0.72, "optB86b-vdW": 0.67}, "vacancy's formation energy, eV": {"r²SCAN": 2.29, "PBEsol": 2.18, "RPBE": 2.05, "optB86b-vdW": 2.17}, "activation energy with equilibrium vacancies, eV": {"r²SCAN": 3.08, "PBEsol": 2.82, "RPBE": 2.75, "optB86b-vdW": 2.81}, "binding energy of the lowest pair, eV": {"r²SCAN": 0.03, "PBEsol": 0.03, "RPBE": 0.03, "optB86b-vdW": 0.03}, "activation energy at a fixed concentration of vacancies, eV": {"r²SCAN": 0.79, "PBEsol": 0.64, "RPBE": 0.69, "optB86b-vdW": 0.64}, "r²SCAN binding energy of a pair 5.59 Å apart, partly with the quicker settings, eV": -0.07, "the path's highest hop that moves the guest": {"in which": "the guest moves 3.16 Å", "its top over the lowest pair, eV": {"r²SCAN": 0.82, "PBEsol": 0.69, "RPBE": 0.72, "optB86b-vdW": 0.69}}, "directions": "That barrier is for travel within the (0 0 1) plane or any equivalent. A vacancy that goes further than 5.8 Å from the guest wasn't tried, and might open more directions at that barrier.", "migration barrier in all three dimensions (an upper bound), eV": {"r²SCAN": 0.84, "PBEsol": 0.67, "RPBE": 0.72, "optB86b-vdW": 0.67}, "agreement": "r²SCAN, PBEsol, RPBE and optB86b-vdW put the migration barrier from 0.67 to 0.82 eV, a spread of 18% of r²SCAN's value."}, "rates": {"about": "Each is log₁₀ of a rate in s⁻¹, as ν exp(−E/kT) with that functional's energy. ν is 3.8 THz, the frequency in a sine-shaped well of the limiting hop's r²SCAN height, length and mass. That leaves out the entropy and the number of equivalent hops, which can add two or more decades, and an error of 0.1 eV is 0.75 decades at 400 °C.", "one pair's passages over the highest saddle": {"100 °C": {"r²SCAN": 1.5, "PBEsol": 3.5, "RPBE": 2.8, "optB86b-vdW": 3.5}, "400 °C": {"r²SCAN": 6.4, "PBEsol": 7.5, "RPBE": 7.2, "optB86b-vdW": 7.6}, "800 °C": {"r²SCAN": 8.7, "PBEsol": 9.4, "RPBE": 9.2, "optB86b-vdW": 9.4}}, "one guest atom's, with equilibrium vacancies": {"100 °C": {"r²SCAN": -29.1, "PBEsol": -25.5, "RPBE": -24.5, "optB86b-vdW": -25.4}, "400 °C": {"r²SCAN": -10.5, "PBEsol": -8.5, "RPBE": -8.0, "optB86b-vdW": -8.4}, "800 °C": {"r²SCAN": -1.9, "PBEsol": -0.7, "RPBE": -0.3, "optB86b-vdW": -0.6}}}, "the lowest form, in r²SCAN": {"form": "The guest is on a site of Zr, 0.04 Å from its centre. Empty site: Zr (3.1 Å from the guest).", "guest's nearest atoms' distances, Å": {"Zr": [3.16, 3.17, 3.17, 3.21, 3.21, 3.21, 3.21, 3.24, 3.24, 3.26, 3.26]}, "guest's moment, μB": 0.0, "relaxation volume, Å³": -11.6, "atoms around the guest (x y z from it, Å)": "Zr 1.64 -0.95 -2.53; Zr 0.05 1.89 2.54; Zr -1.61 -0.99 2.54; Zr 3.20 0.04 -0.01; Zr 1.57 -2.80 -0.01; Zr -1.62 -0.94 -2.60; Zr 0.00 1.88 -2.60; Zr -1.64 2.79 -0.03; Zr -3.24 0.02 -0.02; Zr -1.61 -2.83 -0.07; Zr 1.64 2.81 -0.07"}, "the highest saddle, in r²SCAN": {"on a hop in which": "the guest moves 3.16 Å", "guest's nearest atoms' distances, Å": {"Zr": [2.88, 3.05, 3.06, 3.15, 3.37, 3.37, 3.38, 3.38]}, "guest's moment, μB": 0.0, "relaxation volume, Å³": -10.0, "atoms around the guest (x y z from it, Å)": "Zr 0.00 2.88 -0.01; Zr 0.00 -1.40 2.72; Zr 0.01 -1.39 -2.73; Zr 0.00 -3.15 -0.01; Zr -1.58 1.58 2.52; Zr 1.58 1.58 2.52; Zr -1.58 1.58 -2.54; Zr 1.58 1.58 -2.54"}, "path": {"about": "Energies here are r²SCAN's with the quicker settings, over form A, which is the lowest with the final ones. These hops can be repeated without end, and each round advances the guest by 2.81 Å along [2 1 0] on average.", "forms": {"A": {"energy, eV": 0.0, "form": "The guest is on a site of Zr, 0.04 Å from its centre. Empty site: Zr (3.1 Å from the guest)."}, "B": {"energy, eV": 0.1, "form": "The guest is on a site of Zr, 0.01 Å from its centre. Empty site: Zr (5.6 Å from the guest)."}, "C": {"energy, eV": 0.11, "form": "The guest is on a site of Zr, 0.03 Å from its centre. Empty site: Zr (4.5 Å from the guest)."}, "D": {"energy, eV": 0.12, "form": "The guest is on a site of Zr, 0.03 Å from its centre. Empty site: Zr (5.6 Å from the guest)."}, "E": {"energy, eV": 0.11, "form": "The guest is on a site of Zr, 0.08 Å from its centre. Empty site: Zr (3.2 Å from the guest)."}}, "hops": [{"from": "A", "to": "B", "in which": "an atom of Zr moves 3.24 Å", "top, eV": 0.71}, {"from": "B", "to": "C", "in which": "an atom of Zr moves 3.24 Å", "top, eV": 0.69}, {"from": "C", "to": "D", "in which": "an atom of Zr moves 3.13 Å", "top, eV": 0.8}, {"from": "D", "to": "E", "in which": "an atom of Zr moves 3.2 Å", "top, eV": 0.78}, {"from": "E", "to": "E", "in which": "the guest moves 3.16 Å", "top, eV": 0.82}, {"from": "E", "to": "D", "in which": "an atom of Zr moves 3.2 Å", "top, eV": 0.78}, {"from": "D", "to": "C", "in which": "an atom of Zr moves 3.13 Å", "top, eV": 0.8}, {"from": "C", "to": "B", "in which": "an atom of Zr moves 3.24 Å", "top, eV": 0.69}, {"from": "B", "to": "A", "in which": "an atom of Zr moves 3.24 Å", "top, eV": 0.71}]}, "run_times": ["r²SCAN relaxation of the perfect supercell, in our DFT code (96 atoms): 91 s on 16 vCPUs (AMD EPYC).", "r²SCAN single points at the full cutoff, on the fine mesh with a search for lower electronic states, and on the coarse mesh, in our DFT code, 2 runs (95 to 96 atoms): 557 to 639 s each on 16 vCPUs (AMD EPYC).", "single points in PBEsol, RPBE, optB86b-vdW, in our DFT code, 2 runs (95 to 96 atoms): 147 to 154 s each on 8 vCPUs (AMD EPYC).", "relaxations of a reference crystal or molecule in each functional, in our DFT code, 4 runs (2 atoms): 6 to 13 s each on 8 vCPUs (AMD EPYC).", "a search for forms and paths with the learned potential PET-MAD-S 1.6, which only proposes structures (95 atoms): 199 s on 8 vCPUs (AMD EPYC).", "a stretch of the search for the lowest path, which is many r²SCAN relaxations and elastic bands, in our DFT code (95 atoms): 244 s on one H100.", "r²SCAN single points at the full cutoff, on the fine mesh with a search for lower electronic states, and on the coarse mesh, in our DFT code, 8 runs (95 to 96 atoms): 34 to 79 s each on one H100.", "single points in PBEsol, RPBE, optB86b-vdW, in our DFT code, 2 runs (95 to 96 atoms): 20 to 143 s each on one H100.", "a search for single sites' forms with the learned potential PET-MAD-S 1.6, which only proposes structures, 2 runs (95 to 96 atoms): 52 to 129 s each on 4 vCPUs (AMD EPYC).", "r²SCAN relaxations of one site, in our DFT code, 2 runs (95 to 96 atoms): 86 to 156 s each on 8 vCPUs (AMD EPYC, AMD EPYC 9755)."]}